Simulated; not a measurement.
{"formula": "Ba2LaF6", "space_group": "Immm", "property": "electric field gradients and quadrupole couplings", "method": {"name": "r²SCAN", "program": "dft", "known_error": "In our tests on 74 crystals, none a known magnet or with a U, 83 quadrupole couplings lay typically 10% from the measured ones, but small ones can be far off, and in four salts with nearly degenerate d orbitals Fe's Mössbauer splittings were mostly 1.6 to 3 times too large."}, "notes": ["The gradients are for atoms at rest. Vzz is the tensor's principal value of largest size. A coupling is the size of eQVzz/h, for the isotope's tabulated quadrupole moment Q (Stone, IAEA, INDC(NDS)-0833, 2021). A site's number counts its element's sites in the structure's order.", "The gradients are those of the magnetic state, whose order, uneven filling of the orbitals or slight distortion can give a site a gradient or an asymmetry that the structure's symmetry forbids. Where it makes a site's atoms differ, the largest is given. An NQR line leaves out the hyperfine field of that order, which would split it.", "The remaining notes are on the crystal's structure and ground state.", "r²SCAN can choose the wrong magnetic order, or give one to a crystal that really has none."], "caution": "Some of these results are doubtful; see the notes after them.", "values": {"sites": {"Ba": {"Vzz_1e21_V_per_m2": 4.34, "asymmetry": 0.65, "isotope": "137Ba", "quadrupole_coupling_size_MHz": 24.8, "highest_NQR_line_MHz": 13.2}, "La": {"Vzz_1e21_V_per_m2": -2.75, "asymmetry": 0.29, "Vzz_axis": "along a", "isotope": "139La", "quadrupole_coupling_size_MHz": 13.7, "highest_NQR_line_MHz": 2.91}, "F1": {"Vzz_1e21_V_per_m2": 1.12, "asymmetry": 0.95}, "F2": {"Vzz_1e21_V_per_m2": -1.38, "asymmetry": 0.91}}}, "structure": {"cell": {"a": 4.219, "b": 6.286, "c": 12.731}, "sites": [["Ba", "4i", 0, 0, 0.3445], ["La", "2a", 0, 0, 0], ["F", "4h", 0, 0.2972, 0.5], ["F", "8l", 0, 0.219, 0.1639]], "relaxed_in": "r²SCAN", "starting_structure": "a calculated one from the Alexandria database"}, "ground_state": {"method": "r²SCAN", "program": "dft", "energy_above_hull_meV_per_atom": 73, "magnetic_order": "ferromagnetic", "kind_of_order_is_decided_in_this_method": false}, "notes_on_the_results": {"notes": ["Where the asymmetry is near 1, Vzz's sign and axis say little.", "The remaining notes are on the crystal's structure and ground state.", "The magnetic order is undecided, since a rougher run with opposed spins, which are slight within the atomic spheres, ended near or below parallel spins and wasn't followed up.", "In r²SCAN, a gap as narrow as this crystal's is often half the real one, or less."]}, "run_times": {"this_property": ["r²SCAN single point with electric field gradients (9 atoms, 243 k-points, spin-polarised): 38 s on 4 vCPUs (AMD EPYC)."]}}